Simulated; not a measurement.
{"formula": "LaY2Al", "space_group": "P4/mmm", "property": "a calculation that gave no result", "of": {"calculation": "magnetocrystalline anisotropy", "settings": {"functional": "r2SCAN", "self-consistent": false}}, "method": {"name": "magnetocrystalline anisotropy, for the crystal as relaxed in r²SCAN", "program": "dft"}, "notes": ["The remaining notes are on the crystal's structure and ground state.", "r²SCAN can give a metal moments that are too large, or that the real one lacks, and can choose the wrong order."], "structure": {"cell": {"a": 3.647, "c": 8.841}, "sites": [["La", "1a", 0, 0, 0], ["Y", "2h", 0.5, 0.5, 0.2943], ["Al", "1b", 0, 0, 0.5]], "relaxed_in": "r²SCAN", "starting_structure": "a calculated one from the Alexandria database"}, "ground_state": {"method": "r²SCAN", "program": "dft", "energy_above_hull_meV_per_atom": 35, "magnetic_order": "antiferromagnetic"}, "notes_on_the_results": {"notes": ["The anisotropy is not settled, since the spins' response to spin–orbit coupling could not be solved."]}, "run_times": {"this_calculation": ["r²SCAN single point with force-theorem magnetic anisotropy, stopped by an error, 2 runs (8 atoms, 200 k-points, spin-polarised): 42 to 93 s each on 16 vCPUs (AMD EPYC)."]}}